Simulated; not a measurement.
{"formula": "NiPt2Zn", "space_group": "Cmmm", "property": "optical response and colour of a metal", "method": {"name": "r²SCAN", "program": "dft", "known_error": "In our tests on 21 metals, its reflectance near 633 nm missed the measured one by 4 percentage points in the median, but by 19 to 28 in copper, TiN and AuAl₂, and in an earlier test by 38 in VN."}, "notes": ["The spectrum is that of independent particles, without local fields or spin–orbit coupling. The free electrons' damping isn't calculated, but taken as 0.1 eV. The transitions between bands are smeared by 0.1 eV, and their lifetimes, which would smooth peaks and dips, are left out.", "A reflectance is a flat surface's at normal incidence, and the colour is that of its mirror reflection in daylight. They and ε are means over polarisations. The film is free-standing and has that mean ε, and the sunlight is AM1.5G. The sphere is far smaller than the wavelength, and a value for a range is a mean over photon energy.", "These are the figures of the magnetic order that is given, and can change much with that order. The plasma energy and colour can be far off if the moments are false.", "The lowest plasmon is taken as the first energy at which ε₁ rises through zero with an ε₂ under 2, or under 5 if that zero is sharp.", "The remaining notes are on the crystal's structure and ground state.", "r²SCAN can give a metal moments that are too large, or that the real one lacks, and can choose the wrong order."], "caution": "The crystal's structure or ground state is in some doubt; see the notes after the results.", "structure": {"cell": {"a": 5.559, "b": 7.02, "c": 2.787}, "sites": [["Ni", "2a", 0, 0, 0], ["Pt", "4f", 0.25, 0.25, 0.5], ["Zn", "2b", 0.5, 0, 0]], "relaxed_in": "r²SCAN", "starting_structure": "a calculated one from the Alexandria database"}, "values": {"unscreened_plasma_energy_of_free_electrons_eV": 6.11, "least_unscreened_plasma_energy_over_polarisations_eV": 5.58, "polarisation_of_plasmon_and_onset": "along b", "lowest_plasmon_eV": null, "interband_onset_eV": null, "reflectance_percent": {"450 nm": 60, "550 nm": 60, "633 nm": 61, "650 nm": 62}, "permittivity_at_633_nm": {"ε1": -6.6, "ε2": 21}, "interband_ε2": {"0.5 eV": 58, "0.75 eV": 47, "1 eV": 38, "1.25 eV": 30, "1.5 eV": 26, "2 eV": 20, "3 eV": 13, "5 eV": 5.7}, "plasmonic_quality_−ε1/ε2_at_633_nm": 0.31, "colour_CIELAB": {"L*": 82, "a*": 1, "b*": 0, "C*": 1}, "sunlight_absorbed_by_an_opaque_piece_percent": 33, "daylight_through_a_10_nm_film_percent": 21, "width_of_hyperbolic_range_eV": 0.0, "absorption_of_a_small_sphere_in_water_um2_per_um3": {"400 to 700 nm": 15, "700 to 1350 nm": 4.3}, "mean_interband_ε2_from_800_to_2500_nm": 38}, "ground_state": {"method": "r²SCAN", "program": "dft", "energy_above_hull_meV_per_atom": 6, "magnetic_order": "ferromagnetic", "kind_of_order_is_decided_in_this_method": false}, "notes_on_the_results": {"notes": ["The free electrons' plasma energy is 6.11 eV (5.6 along a, 6.4 along b and 6.3 along c). The plasmon is given for light polarised along b, where the crystal conducts best. That polarisation's ε₁ first rises through zero at 5.40 eV, but with an ε₂ of 5.0 that is too damped to count as a plasmon. With such a loss a zero counts only if its width is under a fifth of its energy, and this one's width is 4.50 eV. That polarisation has no plasmon up to 24 eV.", "For light polarised along b, the ε₂ of the transitions between bands is already over 1 at 0.3 eV, the lowest energy that is looked at, so no onset is given.", "At 633 nm, depending on the polarisation, it reflects 62% along a, 64% along b and 59% along c, a contrast of 5 points.", "The absorption of a small sphere of it in water has no strong, clear peak between 0.5 and 5 eV, but rises to 79 μm² per μm³ by 5 eV. The sphere's plasmon needs ε₁ near −3.5 and a small ε₂.", "From 5.40 eV to 6.54 eV, ε₁ is negative for one polarisation and positive for another, and that is the widest of several such stretches. But to count as hyperbolic it has to be larger in size than ε₂ in both, and no such range is 0.05 eV wide. Within that stretch it comes nearest at 6.10 eV, where ε is −0.64 + 5.3i along a, 0.67 + 5.5i along b and −0.60 + 5.7i along c.", "The remaining notes are on the crystal's structure and ground state.", "The magnetic order is undecided, since the lowest states are too close to rank with confidence."]}, "run_times": {"this_property": ["r²SCAN single point with independent-particle optics (4 atoms, 4,000 k-points, 2,000-point k-mesh for the optics, 68 bands, k·p interpolation between the k-points, spin-polarised): 72 s on 16 vCPUs (AMD EPYC)."]}}